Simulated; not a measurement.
{"formula": "MgTiCo4", "space_group": "F-43m", "property": "phonon-limited electrical resistivity", "method": {"name": "An attempt at harmonic phonons and their coupling to each spin's electrons by linear response in PBEsol, without spin–orbit coupling, and then at the Boltzmann equation with the spins held as they came out, whose result our own script scales to the converged plasma energies", "program": "dft"}, "notes": ["Magnons and disorder of the spins are left out. They add to the resistivity and mix the two spins' currents, the more so the nearer the ordering temperature is, which isn't calculated here.", "These numbers are for spins that are held in order, which can itself make directions differ. If the real crystal orders only below 300 K, or not at all, then at 300 K its current isn't polarised, and any disordered moments may scatter more than the phonons do.", "It's in PBEsol since we don't run r²SCAN's linear response on magnets.", "The remaining notes are on the crystal's structure and ground state.", "r²SCAN puts the magnetic metals Cr, Fe and Co too low in energy beside many of their compounds, so one that has been made can seem unstable, most of all where that element is among its competing phases.", "r²SCAN can give a metal moments that are too large, or that the real one lacks, and can choose the wrong order."], "caution": "Some of these results are doubtful; see the notes after them.", "values": {"resistivity_300K_microohm_cm": null}, "structure": {"cell": {"a": 6.738}, "sites": [["Mg", "4a", 0, 0, 0], ["Ti", "4c", 0.25, 0.25, 0.25], ["Co", "16e", 0.6246, 0.6246, 0.6246]], "relaxed_in": "r²SCAN", "starting_structure": "a calculated one from the Alexandria database"}, "ground_state": {"method": "r²SCAN", "program": "dft", "energy_above_hull_meV_per_atom": 26, "magnetic_order": "ferrimagnetic"}, "notes_on_the_results": {"notes": ["No value is given. PBEsol loses or turns 47% of its moments, so the response would be of another state than the ground state's. Either state may be the real one.", "The run's numbers follow all the same. They may be far off.", "The DFT code relaxed the crystal again in PBEsol, starting from the ground state's magnetic order, where its volume is 5.5% smaller. The moments within its atoms' spheres are 48% below the ground state's, and its net moment is 3.02 μB per formula unit, against the ground state's 5.21. Linear response gave its harmonic phonons and their coupling to each spin's electrons, on a mesh that stands for a supercell 11 Å wide.", "With the spins held as they came out, the Boltzmann equation gives a perfect crystal 25.8 μΩ cm from phonons at 300 K. The mean free path, weighted by the current, is 6.55 nm.", "Carriers, in PBEsol: those of the majority spin have a plasma energy of 2.92 eV and 0.29 states per eV per atom, with λ = 0.21 and λ_tr = 0.23. Those of the minority have a plasma energy of 1.68 eV and 0.67 states per eV per atom, with λ = 0.40 and λ_tr = 0.46. λ_tr counts each collision by how much it turns the current.", "By Ziman's formula, each spin's conductivity goes as its plasma energy squared over λ_tr. If only phonons scatter, and no collision flips a spin, the current's spin polarisation is then +72%.", "By Drude's formula, the resistivity is scaled from the plasma energies on the Fermi surface's mesh to the converged ones. On half as many points along each axis of that mesh, it differs by 2%. For any spin that carries much of the current, the full mesh's density of states is within 3% of the converged one. The phonons' own mesh wasn't refined. At q = (0.5, 0.5, 0.5) in the reciprocal axes of the cell that is given, where a distortion would double the primitive cell, the phonons are merely interpolated, so an instability there could be missed."], "on_the_method": {"known_error": "It leaves out magnons and disorder of the spins, and in our tests it gave 0.24 to 0.79 times the measured resistivities of seven magnets that are ordered at 300 K, and Fe's current a polarisation of 21%, against 77% measured in a film (arXiv:2412.20531). Those runs had passed the checks that this one failed."}}, "run_times": {"this_property": ["PBEsol single point, 2 runs (6 atoms, spin-polarised): 7 s (5×5×5 k-mesh) and 13 s (11×11×11 k-mesh) on 4 vCPUs (Intel Xeon).", "PBEsol relaxation (6 atoms, 8×8×8 k-mesh, spin-polarised, 5 steps): 18 s on 4 vCPUs (Intel Xeon).", "PBEsol DFPT electron–phonon coupling with its ground state and Boltzmann resistivity (6 atoms, 432 k-points, 16-point q-mesh, 8,192-point fine k- and q-mesh, spin-polarised): 26 min on 16 vCPUs (Intel Xeon).", "Together these used 6.9 vCPU-hours."]}}